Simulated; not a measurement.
{"formula": "LiHC2O2", "space_group": "P-1", "property": "electronic permittivity and Born charges", "method": {"name": "HSE06 perturbation theory, with the ions held, on the structure from r²SCAN", "program": "dft", "known_error": "In our tests of HSE06 on 19 crystals without moments, the electronic permittivity was typically 2% from the measured one, and at worst 35% too low, but no tested crystal was molecular or hydrogen-bonded."}, "notes": ["The indices and the reflectance, at normal incidence, hold well below the gap and above the vibrations, and the polarisability is by Clausius and Mossotti's relation. A single permittivity is a mean over directions, and the single index and the reflectance follow from the mean electronic permittivity. The principal indices are listed lowest first, and the birefringence is their spread.", "Tensors have x along a and y in the plane of a and b, and a Born tensor is that of the atom at its site's listed position, with a row for each direction of the field. An element's sites are numbered in the structure's order.", "The structure's stability wasn't tested in HSE06.", "The remaining notes are on the crystal's structure and ground state.", "The gap in r²SCAN is typically 20 to 30% too narrow, by our tests."], "structure": {"cell": {"a": 3.329, "b": 4.932, "c": 7.445, "alpha": 77.04, "beta": 86.69, "gamma": 78.76}, "sites": [["Li", "2i", 0.0504, 0.3222, 0.3779], ["H", "2i", 0.3568, 0.3225, 0.9499], ["C", "2i", 0.3, 0.0619, 0.7527], ["C", "2i", 0.4175, 0.1058, 0.9323], ["O", "2i", 0.0968, 0.2726, 0.6457], ["O", "2i", 0.3971, 0.8182, 0.7165]], "relaxed_in": "r²SCAN", "starting_structure": "a measured one from the Crystallography Open Database"}, "values": {"electronic_permittivity": 2.58, "refractive_index": 1.6, "principal_refractive_indices": [1.463, 1.588, 1.75], "birefringence": 0.287, "reflectance_below_the_gap": 0.054, "electronic_polarisability_Å3_per_formula_unit": 4.8, "electronic_permittivity_tensor": [[2.32, -0.14, 0.34], [-0.14, 2.57, -0.12], [0.34, -0.12, 2.83]], "born_charges_e": [{"site": "Li", "mean": 1.18, "tensor": [[1.02, -0.07, 0.12], [-0.04, 1.25, -0.01], [0.03, -0.03, 1.28]]}, {"site": "H", "mean": 0.1, "tensor": [[0.16, 0.01, -0.04], [0.02, 0.06, -0.06], [-0.05, -0.05, 0.09]]}, {"site": "C1", "mean": 1.77, "tensor": [[1.01, -0.34, 0.82], [-0.46, 2.24, -0.19], [0.71, 0.19, 2.07]]}, {"site": "C2", "mean": -0.22, "tensor": [[-0.21, -0.06, -0.24], [-0.01, 0.06, -0.02], [-0.19, -0.14, -0.53]]}, {"site": "O1", "mean": -1.47, "tensor": [[-1.05, 0.36, -0.53], [0.45, -1.62, 0.67], [-0.39, 0.42, -1.74]]}, {"site": "O2", "mean": -1.36, "tensor": [[-0.93, 0.1, -0.13], [0.05, -2.0, -0.4], [-0.12, -0.38, -1.16]]}]}, "ground_state": {"method": "r²SCAN", "program": "dft", "energy_above_hull_meV_per_atom": 159, "magnetic_order": "none"}, "run_times": {"this_property": ["HSE06 single point (12 atoms, 24 k-points): 8 s on 16 vCPUs (AMD EPYC).", "HSE06 DFPT permittivity and Born charges with their ground state (12 atoms, 24 k-points, further k-points of its own for the field's response): 21 s on 16 vCPUs (AMD EPYC).", "Together these used 7.7 vCPU-minutes."]}}